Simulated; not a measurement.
{"formula": "EuPdSi", "space_group": "P2_13", "property": "electric field gradients and quadrupole couplings", "method": {"name": "r²SCAN", "program": "our DFT code", "known_error": "In our tests on 74 crystals, none a known magnet or with a U, 83 quadrupole couplings lay typically 10% from the measured ones, but small ones can be far off, and in four salts with nearly degenerate d orbitals Fe's Mössbauer splittings were mostly 1.6 to 3 times too large."}, "notes": ["The gradients are for atoms at rest. Vzz is the tensor's principal value of largest size. A coupling is the size of eQVzz/h, for the isotope's tabulated quadrupole moment Q (Stone, IAEA, INDC(NDS)-0833, 2021).", "Spin–orbit coupling is left out, which can move the gradients at and beside Eu. In our tests it moved some heavy elements' by next to nothing, and Bi's in Bi₂Se₃ by over half.", "The gradient at Pd is what is left of large parts that cancel. In our repeats of gradients over 0.3 × 10²¹ V/m² that passed our other checks, our DFT code's and VASP's sizes differed by over a quarter at 3 of 36 sites of Pd and 12 of 55 of Pt.", "We haven't compared a gradient at Eu with measurement, so the known error doesn't cover it.", "The gradients are those of the magnetic state, whose order, uneven filling of the orbitals or slight distortion can give a site a gradient or an asymmetry that the structure's symmetry forbids. Where it makes a site's atoms differ, the largest is given. An NQR line leaves out the hyperfine field of that order, which would split it.", "The remaining notes are on the crystal's structure and ground state.", "r²SCAN puts Eu's filled 4f levels too high, which narrows the gap of a compound of divalent Eu or closes it, and its volume can be 5% too small.", "r²SCAN can choose the wrong magnetic order in a metal."], "caution": "Some of these results are doubtful; see the notes after them.", "values": {"sites": {"Eu": {"Vzz_1e21_V_per_m2": 0.12, "asymmetry": 0.0, "Vzz_axis": "along ⟨111⟩ (along its bonds to Pd and Si)", "isotope": "151Eu", "quadrupole_coupling_size_MHz": 2.54, "highest_NQR_line_MHz": 0.763}, "Pd": {"Vzz_1e21_V_per_m2": 9.54, "asymmetry": 0.0, "isotope": "105Pd", "quadrupole_coupling_size_MHz": 152, "highest_NQR_line_MHz": 45.7}, "Si": {"Vzz_1e21_V_per_m2": 2.67, "asymmetry": 0.0}}}, "structure": {"cell": {"a": 6.425}, "sites": [["Eu", "4a", 0.1241, 0.1241, 0.1241], ["Pd", "4a", 0.4135, 0.4135, 0.4135], ["Si", "4a", 0.8313, 0.8313, 0.8313]], "relaxed_in": "r²SCAN", "starting_structure": "a calculated one from the Materials Project"}, "ground_state": {"method": "r²SCAN", "program": "our DFT code", "energy_above_hull_meV_per_atom": 0, "magnetic_order": "ferromagnetic", "kind_of_order_is_decided_in_this_method": false}, "notes_on_the_results": {"notes": ["Among the atoms of Eu, Vzz lies along 4 different directions.", "At Pd and Si, a coarser mesh of k-points may change the gradient by up to a quarter, or by 0.04 × 10²¹ V/m² where it is small.", "The remaining notes are on the crystal's structure and ground state.", "The magnetic order is undecided, since the lowest states are too close to rank with confidence."]}, "run_times": {"this_property": ["Our DFT code, r²SCAN single point with electric field gradients, 2 runs (12 atoms, spin-polarised): 37 s (432 k-points) and 53 s (686 k-points) on 16 vCPUs (AMD EPYC)."]}}